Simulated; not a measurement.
{"material": "amorphous Zn₆₁Hf₂₄Mg₁₅ oxide", "family": "amorphous oxide semiconductors", "design": {"base": "Zn", "second": "Hf", "second_percent": 24, "third": "Mg", "third_percent": 15, "fourth": null, "fourth_percent": 0}, "nominal_atomic_percent": {"Hf": 10.71, "Mg": 6.7, "O": 55.36, "Zn": 27.23}, "method": "One cell of this glass, which learned potentials quenched from the melt and DFT then relaxed. One cell's values scatter about the glass's. Springs kept the hot anions from pairing. So fast a quench leaves more disorder than a real glass has, and the composition may really crystallise or unmix. VASP then calculated the cells in r²SCAN+rVV10 at one k-point, without spin. A cell counts as relaxed if no force is over 0.15 eV/Å. A learned potential proposes how the ions follow a strain or a field, and directions in which it slides are pinned. That can leave one cell's modulus a fifth too high. The moduli are Voigt's averages, an upper bound. Neighbours are counted within 1.32 times the cation's usual distance to its three nearest anions, and their means are over the cations. The mean bond length averages each kind of bond's median. The formation energy is from the elements' crystals and molecules, whose runs had their own cutoff and k-meshes, with no correction. The electrons' responses are plain r²SCAN's. The spectrum is of independent electrons on a finer mesh, with the empty bands raised by HSE06's shift. Tauc's line is fitted where α is 30,000 to 200,000 per cm, and no gap is given where it ends well below the cells' lowest transitions. The index is at 633 nm, from ε∞ in a finite field, with that spectrum's dispersion.", "check_against_measurements": {"summary": "Against measurements on dense films and bulk glasses of oxides and oxynitrides, this method's mean error, and its root-mean-square error in a change, were: density 1% low and 5% (45 cases); Young's modulus 18% low and 21% (29 cases); index 1% high and 3% (34 cases); dielectric constant κ 3% low and 37% (76 cases); Tauc gap 13% low and 23% (31 cases, and 1 with no value). Over amorphous materials of all sorts, they were 1% high and 2% for 50 bond lengths, and 1% high and 13% for 53 coordination numbers. No formation energy or thermal conductivity was compared.", "properties": {"density": {"bar": "met", "least_change_taken_as_resolved": "12%"}, "Young's modulus": {"bar": "missed, with an error in a change of 21% (23% among films), against a bar of 11% and 64% for predicting no change", "least_change_taken_as_resolved": "26%"}, "refractive index": {"bar": "missed, with an error in a change of 4.1% among films, against a bar of 3.5% and 19% for predicting no change", "least_change_taken_as_resolved": "7%"}, "dielectric constant κ": {"bar": "missed, with an error in a change of 37% (45% among films), against a bar of 15% and 90% for predicting no change", "least_change_taken_as_resolved": "57%"}, "mean bond length": {"bar": "missed, with an error in a change of 2.7% among films, against a bar of 2% and 22% for predicting no change", "least_change_taken_as_resolved": "4%"}, "mean coordination number": {"bar": "missed, with an error in a change of 13% (15% among films), against a bar of 10% and 69% for predicting no change", "least_change_taken_as_resolved": "17%"}}}, "atoms_in_the_cell": {"Hf": 11, "Mg": 6, "O": 55, "Zn": 27}, "density_g_per_cm3": 6.433, "youngs_modulus_gpa": 110.579, "mean_coordination": 4.682, "mean_bond_length_angstrom": 2.025, "formation_energy_ev_per_atom": -2.396, "static_dielectric_constant": 15.943, "refractive_index": 1.976, "bulk_modulus_gpa": 93.721, "shear_modulus_gpa": 42.421, "electronic_dielectric_constant": 3.772, "hse06_gap_between_levels_at_gamma_ev": 3.48, "failures": [], "structure_from_the_learned_potential": {"cubic_cell_side_angstrom": 10.72, "positions_angstrom": {"Hf": [[7.127, 6.339, 1.192], [6.162, 3.698, 6.257], [0.678, 0.186, 7.991], [8.84, 3.307, 4.163], [6.455, 9.36, 5.951], [6.991, 6.413, 4.909], [7.646, 2.573, 0.879], [8.187, 0.743, 8.687], [6.418, 8.435, 9.594], [3.012, 4.967, 8.36], [3.687, 6.945, 5.449]], "Mg": [[3.941, 9.958, 3.785], [9.281, 8.656, 7.326], [0.626, 2.639, 6.153], [1.749, 7.706, 3.339], [5.353, 2.869, 9.059], [7.829, 6.068, 8.48]], "O": [[5.315, 5.62, 1.812], [7.078, 4.405, 4.271], [9.313, 4.83, 8.809], [5.017, 5.39, 5.134], [1.87, 1.126, 6.557], [2.803, 8.71, 4.927], [4.342, 8.776, 10.003], [7.551, 2.233, 5.482], [7.978, 2.149, 2.734], [10.574, 8.375, 3.311], [10.472, 9.894, 6.046], [1.577, 4.155, 7.327], [2.049, 9.417, 8.064], [3.454, 0.655, 0.429], [10.574, 7.186, 7.293], [4.175, 3.15, 2.486], [4.783, 2.515, 5.273], [7.263, 5.369, 6.722], [1.524, 3.363, 3.96], [0.267, 3.677, 0.693], [1.923, 6.278, 9.506], [5.519, 7.872, 4.81], [10.168, 1.773, 4.579], [6.474, 6.4, 9.931], [2.098, 6.178, 4.648], [3.492, 3.809, 9.996], [9.933, 4.111, 5.953], [4.768, 4.143, 7.677], [5.774, 2.528, 0.261], [5.64, 8.591, 7.664], [4.22, 1.354, 8.483], [8.083, 7.888, 5.81], [9.743, 10.085, 8.86], [7.922, 4.468, 0.876], [8.626, 9.826, 1.08], [9.85, 1.648, 7.452], [7.694, 10.11, 4.294], [9.217, 6.759, 0.622], [5.529, 0.149, 2.774], [6.689, 10.527, 9.665], [6.35, 8.31, 1.047], [2.535, 0.625, 3.91], [3.395, 6.761, 7.374], [7.787, 6.828, 3.1], [8.893, 1.818, 10.286], [8.228, 7.984, 8.854], [7.085, 2.58, 8.06], [3.038, 8.836, 2.227], [4.98, 10.607, 5.529], [1.223, 6.251, 2.064], [9.929, 4.848, 3.372], [0.696, 8.828, 0.243], [7.827, 10.386, 7.006], [0.611, 0.618, 1.665], [1.13, 1.306, 9.509]], "Zn": [[0.021, 1.838, 0.271], [4.46, 8.312, 1.212], [2.071, 10.112, 0.934], [0.629, 5.029, 4.795], [3.244, 2.484, 4.101], [1.014, 4.334, 2.284], [1.254, 7.708, 8.369], [10.31, 9.711, 1.902], [1.585, 10.208, 5.313], [8.886, 3.368, 7.632], [9.849, 6.647, 2.523], [9.435, 8.641, 10.402], [0.875, 1.489, 3.323], [1.31, 7.024, 0.396], [7.184, 9.828, 2.298], [4.674, 1.45, 1.666], [9.301, 8.916, 4.59], [5.238, 4.46, 3.418], [6.286, 1.15, 4.34], [4.706, 0.02, 9.776], [10.683, 5.337, 7.481], [3.753, 8.586, 8.147], [3.881, 1.179, 6.582], [9.001, 0.671, 5.681], [2.814, 2.003, 9.822], [9.764, 4.93, 10.688], [4.425, 4.246, 0.839]]}}, "structure_relaxed_by_dft": {"cubic_cell_side_angstrom": 10.707, "positions_angstrom": {"Hf": [[7.13, 6.333, 1.189], [6.15, 3.692, 6.257], [0.667, 0.192, 7.972], [8.83, 3.302, 4.155], [6.448, 9.348, 5.932], [6.987, 6.403, 4.904], [7.618, 2.554, 0.883], [8.165, 0.755, 8.666], [6.41, 8.42, 9.581], [3.0, 4.956, 8.344], [3.689, 6.936, 5.445]], "Mg": [[3.942, 9.952, 3.766], [9.263, 8.651, 7.312], [0.629, 2.642, 6.124], [1.754, 7.701, 3.34], [5.336, 2.873, 9.055], [7.825, 6.055, 8.469]], "O": [[5.297, 5.636, 1.809], [7.067, 4.393, 4.269], [9.303, 4.823, 8.807], [5.018, 5.38, 5.142], [1.864, 1.13, 6.543], [2.816, 8.702, 4.919], [4.333, 8.752, 9.985], [7.561, 2.239, 5.5], [7.944, 2.126, 2.743], [10.575, 8.369, 3.313], [10.462, 9.889, 6.045], [1.575, 4.142, 7.294], [2.042, 9.408, 8.04], [3.442, 0.657, 0.422], [10.554, 7.177, 7.261], [4.151, 3.163, 2.491], [4.787, 2.512, 5.268], [7.265, 5.359, 6.715], [1.52, 3.361, 3.99], [0.276, 3.67, 0.711], [1.902, 6.257, 9.489], [5.517, 7.857, 4.8], [10.157, 1.774, 4.567], [6.474, 6.379, 9.917], [2.102, 6.166, 4.645], [3.487, 3.812, 9.976], [9.902, 4.105, 5.945], [4.761, 4.149, 7.672], [5.75, 2.515, 0.266], [5.642, 8.574, 7.649], [4.221, 1.352, 8.471], [8.076, 7.877, 5.805], [9.723, 10.075, 8.843], [7.906, 4.448, 0.896], [8.619, 9.802, 1.081], [9.838, 1.649, 7.446], [7.679, 10.101, 4.283], [9.196, 6.752, 0.616], [5.52, 0.152, 2.765], [6.685, 10.507, 9.655], [6.35, 8.3, 1.039], [2.541, 0.626, 3.899], [3.391, 6.752, 7.369], [7.788, 6.82, 3.097], [8.875, 1.819, 10.274], [8.214, 7.972, 8.836], [7.067, 2.575, 8.065], [3.041, 8.819, 2.228], [4.979, 10.596, 5.505], [1.227, 6.244, 2.075], [9.91, 4.843, 3.372], [0.697, 8.816, 0.239], [7.818, 10.37, 6.996], [0.616, 0.615, 1.66], [1.12, 1.304, 9.497]], "Zn": [[0.013, 1.832, 0.271], [4.445, 8.254, 1.194], [2.071, 10.094, 0.921], [0.623, 5.036, 4.801], [3.237, 2.499, 4.125], [1.031, 4.327, 2.301], [1.252, 7.699, 8.345], [10.3, 9.7, 1.907], [1.599, 10.189, 5.308], [8.873, 3.37, 7.617], [9.839, 6.646, 2.518], [9.429, 8.64, 10.369], [0.88, 1.485, 3.313], [1.313, 7.009, 0.399], [7.164, 9.82, 2.283], [4.643, 1.455, 1.674], [9.295, 8.909, 4.585], [5.236, 4.462, 3.413], [6.307, 1.158, 4.317], [4.708, 0.018, 9.776], [10.671, 5.327, 7.474], [3.752, 8.593, 8.124], [3.879, 1.163, 6.576], [8.994, 0.675, 5.678], [2.804, 2.001, 9.8], [9.76, 4.918, 10.682], [4.389, 4.254, 0.849]]}}, "run_times": ["melt and quench on the learned potential PET-MAD-S 1.6 (with VASP's single points, to correct its pressure), 6 runs (98 to 103 atoms): 2,176 to 4,044 s each on 16 vCPUs (AMD EPYC, Intel Xeon).", "r²SCAN+rVV10 relaxation in VASP, 6 runs (98 to 103 atoms): 553 to 2,120 s each on 16 vCPUs (AMD EPYC, Intel Xeon).", "r²SCAN response to a field in VASP, 4 runs (99 to 103 atoms): 1,859 to 2,224 s each on 16 vCPUs (AMD EPYC).", "r²SCAN+rVV10 force constants in VASP, 4 runs (99 to 103 atoms): 1,534 to 2,484 s each on 16 vCPUs (AMD EPYC, Intel Xeon).", "r²SCAN+rVV10 elastic constants in VASP, 6 runs (98 to 103 atoms): 1,840 to 3,069 s each on 16 vCPUs (AMD EPYC, Intel Xeon).", "HSE06 levels in VASP, 4 runs (99 to 103 atoms): 292 to 452 s each on 16 vCPUs (AMD EPYC, Intel Xeon).", "r²SCAN optical spectrum in VASP, 4 runs (99 to 103 atoms): 1,165 to 3,802 s each on 16 vCPUs (AMD EPYC, Intel Xeon)."]}